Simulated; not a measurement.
{"formula": "ZrSnSe4", "space_group": "Imm2", "property": "Pockels effect", "method": {"name": "r²SCAN perturbation theory for χ⁽²⁾, the Raman tensors and the Born charges, and r²SCAN+rVV10 finite displacements for the vibrations at Γ, in a clamped cell at 0 K and at low optical frequency", "program": "The DFT code, with our own scripts for combining those by Veithen, Gonze and Ghosez's formula", "known_error": "In our tests on three crystals whose gaps in r²SCAN are under 1.5 eV, CdSe's r was 0.9 times the measured one, GaAs's 1.4 times, and CuCl's had the wrong sign."}, "notes": ["r is in Voigt's notation, with x, y and z along a, b and c. Symmetry gives the entries that aren't listed, and all change sign in the inverted crystal.", "Each largest value is over all polarisations of the light and directions of the field. The field's sense, which isn't given, is the one that makes r positive, and its parts' signs follow that.", "A field E changes the refractive index n by −n³rE/2.", "Where a cation has a lone pair, as Pb, Bi and Sn can, r²SCAN can greatly overstate the polar distortion, as it did in PbTiO₃ and Sn₂P₂S₆.", "The values leave out spin–orbit coupling."], "caution": "The crystal's structure or ground state is in some doubt; see the notes after the results.", "structure": {"cell": {"a": 3.801, "b": 5.611, "c": 14.906}, "sites": [["Zr", "2a", 0, 0, 0], ["Sn", "2a", 0, 0, 0.317], ["Se", "2b", 0, 0.5, 0.3698], ["Se", "2b", 0, 0.5, 0.946], ["Se", "4d", 0, 0.2901, 0.6108]], "relaxed_in": "r²SCAN+rVV10", "starting_structure": "a calculated one, made by putting other elements into a structure from the Materials Project or the Crystallography Open Database and relaxing it with the learned potential PET-OMat"}, "values": {"largest_r_pm_per_V": 7.31, "largest_n3r_pm_per_V": 188, "largest_n3r_over_the_permittivity_along_the_field_pm_per_V": 13.9, "of_the_largest_r": {"light_polarised": "at θ = 44° from z and φ = 0° from x", "field": "at θ = 71° from z and φ = 0° from x", "electrons_part_pm_per_V": 0.92, "ions_part_pm_per_V": 6.38, "clamped_permittivity_along_the_field": 17.6, "vibrations_that_give_most": [{"frequency_cm-1": 174, "part_pm_per_V": 3.43, "kinetic_energy": "52% on Zr and 40% on Se"}, {"frequency_cm-1": 64, "part_pm_per_V": 1.45, "kinetic_energy": "49% on Sn and 44% on Se"}]}, "of_the_largest_n3r_over_the_permittivity": {"light_polarised": "along b", "field": "along c", "refractive_index": 3.399, "r_pm_per_V": 3.18, "electrons_part_pm_per_V": 2.72, "ions_part_pm_per_V": 0.47, "clamped_permittivity_along_the_field": 8.98, "vibrations_that_give_most": [{"frequency_cm-1": 229, "part_pm_per_V": -1.83, "kinetic_energy": "53% on Zr and 45% on Se"}, {"frequency_cm-1": 292, "part_pm_per_V": 1.54, "kinetic_energy": "89% on Se and 11% on Zr"}]}, "r_pm_per_V": {"r51": 6.9, "r33": 3.24, "r23": 3.18, "r13": 1.56, "r42": 0.55}, "electrons_parts_pm_per_V": {"r51": 1.07, "r33": -1.19, "r23": 2.72, "r13": 0.77, "r42": 4.25}, "ions_parts_pm_per_V": {"r51": 5.83, "r33": 4.43, "r23": 0.47, "r13": 0.79, "r42": -3.71}, "refractive_indices_for_light_polarised": {"along a": 3.205, "along b": 3.399, "along c": 2.717}}, "ground_state": {"method": "r²SCAN+rVV10", "program": "dft", "energy_above_hull_meV_per_atom": 58, "magnetic_order": "none"}, "notes_on_the_results": {"notes": ["The electrons' response keeps r²SCAN's own gap, which is about 0.6 eV on its k-mesh, though a mesh can miss the band edges. The cell is clamped, as above its acoustic resonances, so the part that a piezoelectric strain adds is left out.", "The product n³r is largest for about the same light and field as r.", "The remaining notes are on the crystal's structure and ground state.", "In r²SCAN+rVV10, a gap as narrow as this crystal's is often half the real one, or less."]}, "run_times": {"this_property": ["r²SCAN DFPT Raman tensors and χ⁽²⁾ with their ground state (6 atoms, 72 k-points, 1,125-point k-mesh for the density and further k-points of its own for the field's response): 6.1 min on 16 vCPUs (Intel Xeon).", "r²SCAN+rVV10 finite-difference Γ-point phonons with their ground state (6 atoms, 200 k-points): 3.1 min on 4 vCPUs (Intel Xeon 6975P-C).", "r²SCAN DFPT permittivity and Born charges with their ground state (6 atoms, 200 k-points, 1,350-point k-mesh for the density and further k-points of its own for the field's response): 81 s on 16 vCPUs (AMD EPYC).", "Together these used 2.2 vCPU-hours."]}}